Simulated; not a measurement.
{"formula": "SrInAs", "space_group": "Pnma", "property": "shifts of the vibrations at Γ with pressure", "method": {"name": "harmonic modes at Γ, from force constants by displacements in r²SCAN+rVV10, in cells with 2% less and more volume, with the shape and atoms relaxed", "program": "The DFT code, with our own scripts for the modes and their slopes", "known_error": "In our only test on a metal, Sb, the slope was nearly twice the measured one, while in 14 insulators without moments, half of 62 measured slopes, all under 10 cm⁻¹ per GPa, were met within 0.4."}, "notes": ["A Grüneisen parameter is −d ln ν/d ln V, and a slope is that times the frequency over the bulk modulus, both at zero pressure and 0 K.", "Under 50 cm⁻¹ neither a Grüneisen parameter nor a slope counts as a value, since a small error in the forces can change them much.", "In our tests, two codes' Grüneisen parameters differed by up to 0.15 for lines above 170 cm⁻¹, and mostly by up to 0.4 for those from 90 to 150, and none under 90 was compared. For a line near 90 cm⁻¹ that pressure softens fast, they were −5.9 and −4.4.", "In our tests on 20 non-magnetic metals in r²SCAN, 1.5 times the k-points along each axis changed the highest line's Grüneisen parameter by 3% or less in 18, and by 10 and 14% in the other two.", "The k-points can move a metal's low modes far: in our tests a denser mesh raised one by half in one metal, and made a large imaginary one real in another."], "caution": "Some of these results are doubtful; see the notes after them.", "structure": {"cell": {"a": 7.636, "b": 4.829, "c": 9.417}, "sites": [["Sr", "4c", 0.134, 0.25, 0.1635], ["In", "4c", 0.4894, 0.25, 0.9233], ["As", "4c", 0.1481, 0.25, 0.8291]], "relaxed_in": "r²SCAN+rVV10", "starting_structure": "a calculated one from the Alexandria database"}, "values": {"highest_mode_slope_cm-1_per_GPa": 7.9, "highest_mode_gruneisen_parameter": 1.63, "least_gruneisen_parameter_of_modes_from_50_cm-1": 0.3, "modes": [{"frequency_cm-1": 17, "symmetry": "B2u", "allowed_in": "infrared", "gruneisen_parameter": null, "slope_cm-1_per_GPa": null, "kinetic_energy_and_motion": "In 55%, As 38%"}, {"frequency_cm-1": 35, "symmetry": "Au", "allowed_in": "neither Raman nor infrared", "gruneisen_parameter": null, "slope_cm-1_per_GPa": null, "kinetic_energy_and_motion": "In 96%"}, {"frequency_cm-1": 45, "symmetry": "B1g", "allowed_in": "Raman", "gruneisen_parameter": null, "slope_cm-1_per_GPa": null, "kinetic_energy_and_motion": "As 62%, Sr 38%"}, {"frequency_cm-1": 60, "symmetry": "Ag", "allowed_in": "Raman", "gruneisen_parameter": 0.3, "slope_cm-1_per_GPa": 0.4, "kinetic_energy_and_motion": "Sr 38%, In 32%, As 30%"}, {"frequency_cm-1": 69, "symmetry": "B3u", "allowed_in": "infrared", "gruneisen_parameter": 1.2, "slope_cm-1_per_GPa": 1.9, "kinetic_energy_and_motion": "Sr 38%, In 37%, As 25%"}, {"frequency_cm-1": 80, "symmetry": "Au", "allowed_in": "neither Raman nor infrared", "gruneisen_parameter": 2.2, "slope_cm-1_per_GPa": 4.0, "kinetic_energy_and_motion": "As 80%, Sr 20%"}, {"frequency_cm-1": 81, "symmetry": "B1u", "allowed_in": "infrared", "gruneisen_parameter": 1.2, "slope_cm-1_per_GPa": 2.2, "kinetic_energy_and_motion": "In 73%"}, {"frequency_cm-1": 81, "symmetry": "B2g", "allowed_in": "Raman", "gruneisen_parameter": 0.4, "slope_cm-1_per_GPa": 0.7, "kinetic_energy_and_motion": "In 66%, Sr 25%"}, {"frequency_cm-1": 82, "symmetry": "B3u", "allowed_in": "infrared", "gruneisen_parameter": 2.1, "slope_cm-1_per_GPa": 4.1, "kinetic_energy_and_motion": "Sr 59%, In 33%"}, {"frequency_cm-1": 83, "symmetry": "Ag", "allowed_in": "Raman", "gruneisen_parameter": 1.2, "slope_cm-1_per_GPa": 2.4, "kinetic_energy_and_motion": "In 50%, Sr 42%"}, {"frequency_cm-1": 83, "symmetry": "B3g", "allowed_in": "Raman", "gruneisen_parameter": 1.6, "slope_cm-1_per_GPa": 3.2, "kinetic_energy_and_motion": "As 79%, Sr 21%"}, {"frequency_cm-1": 96, "symmetry": "Ag", "allowed_in": "Raman", "gruneisen_parameter": 1.4, "slope_cm-1_per_GPa": 3.2, "kinetic_energy_and_motion": "Sr 88%"}, {"frequency_cm-1": 98, "symmetry": "Au", "allowed_in": "neither Raman nor infrared", "gruneisen_parameter": 1.9, "slope_cm-1_per_GPa": 4.3, "kinetic_energy_and_motion": "Sr 76%, As 20%"}, {"frequency_cm-1": 101, "symmetry": "B1u", "allowed_in": "infrared", "gruneisen_parameter": 1.8, "slope_cm-1_per_GPa": 4.3, "kinetic_energy_and_motion": "Sr 76%, In 22%"}, {"frequency_cm-1": 102, "symmetry": "B3g", "allowed_in": "Raman", "gruneisen_parameter": 2.1, "slope_cm-1_per_GPa": 4.9, "kinetic_energy_and_motion": "Sr 78%, As 21%"}, {"frequency_cm-1": 105, "symmetry": "B2g", "allowed_in": "Raman", "gruneisen_parameter": 1.3, "slope_cm-1_per_GPa": 3.1, "kinetic_energy_and_motion": "Sr 71%, In 19%"}, {"frequency_cm-1": 118, "symmetry": "B2g", "allowed_in": "Raman", "gruneisen_parameter": 1.8, "slope_cm-1_per_GPa": 5.0, "kinetic_energy_and_motion": "In 53%, As 29%, Sr 19%"}, {"frequency_cm-1": 119, "symmetry": "B3u", "allowed_in": "infrared", "gruneisen_parameter": 1.6, "slope_cm-1_per_GPa": 4.3, "kinetic_energy_and_motion": "Sr 61%, In 30%"}, {"frequency_cm-1": 119, "symmetry": "B2u", "allowed_in": "infrared", "gruneisen_parameter": 2.0, "slope_cm-1_per_GPa": 5.7, "kinetic_energy_and_motion": "Sr 61%, As 35%"}, {"frequency_cm-1": 121, "symmetry": "B1g", "allowed_in": "Raman", "gruneisen_parameter": 2.0, "slope_cm-1_per_GPa": 5.8, "kinetic_energy_and_motion": "Sr 59%, As 38%"}, {"frequency_cm-1": 128, "symmetry": "Ag", "allowed_in": "Raman", "gruneisen_parameter": 1.8, "slope_cm-1_per_GPa": 5.4, "kinetic_energy_and_motion": "As 48%, Sr 27%, In 25%"}, {"frequency_cm-1": 128, "symmetry": "B1u", "allowed_in": "infrared", "gruneisen_parameter": 1.6, "slope_cm-1_per_GPa": 4.8, "kinetic_energy_and_motion": "Sr 72%, In 21%"}, {"frequency_cm-1": 134, "symmetry": "B2g", "allowed_in": "Raman", "gruneisen_parameter": 1.3, "slope_cm-1_per_GPa": 4.0, "kinetic_energy_and_motion": "Sr 81%"}, {"frequency_cm-1": 135, "symmetry": "B3u", "allowed_in": "infrared", "gruneisen_parameter": 1.6, "slope_cm-1_per_GPa": 5.0, "kinetic_energy_and_motion": "As 59%, In 34%"}, {"frequency_cm-1": 152, "symmetry": "Ag", "allowed_in": "Raman", "gruneisen_parameter": 1.1, "slope_cm-1_per_GPa": 3.9, "kinetic_energy_and_motion": "In 66%, As 32%; stretches In–As"}, {"frequency_cm-1": 157, "symmetry": "B1u", "allowed_in": "infrared", "gruneisen_parameter": 1.4, "slope_cm-1_per_GPa": 5.2, "kinetic_energy_and_motion": "As 73%, In 22%"}, {"frequency_cm-1": 162, "symmetry": "B2g", "allowed_in": "Raman", "gruneisen_parameter": 1.2, "slope_cm-1_per_GPa": 4.6, "kinetic_energy_and_motion": "As 72%, In 24%; stretches In–As"}, {"frequency_cm-1": 181, "symmetry": "B1g", "allowed_in": "Raman", "gruneisen_parameter": 1.49, "slope_cm-1_per_GPa": 6.2, "kinetic_energy_and_motion": "In 96%"}, {"frequency_cm-1": 185, "symmetry": "B3g", "allowed_in": "Raman", "gruneisen_parameter": 1.29, "slope_cm-1_per_GPa": 5.6, "kinetic_energy_and_motion": "In 100%"}, {"frequency_cm-1": 202, "symmetry": "B3u", "allowed_in": "infrared", "gruneisen_parameter": 1.62, "slope_cm-1_per_GPa": 7.6, "kinetic_energy_and_motion": "As 72%, In 25%; stretches In–As"}, {"frequency_cm-1": 202, "symmetry": "B1u", "allowed_in": "infrared", "gruneisen_parameter": 1.51, "slope_cm-1_per_GPa": 7.1, "kinetic_energy_and_motion": "As 78%, In 20%; stretches In–As"}, {"frequency_cm-1": 207, "symmetry": "Ag", "allowed_in": "Raman", "gruneisen_parameter": 1.68, "slope_cm-1_per_GPa": 8.1, "kinetic_energy_and_motion": "As 71%, In 25%; stretches In–As"}, {"frequency_cm-1": 208, "symmetry": "B2g", "allowed_in": "Raman", "gruneisen_parameter": 1.63, "slope_cm-1_per_GPa": 7.9, "kinetic_energy_and_motion": "As 72%, In 27%; stretches In–As"}], "bulk_modulus_GPa": 43, "percent_change_of_axes_for_1_percent_of_volume": {"a": 0.41, "b": 0.25, "c": 0.34}}, "ground_state": {"method": "r²SCAN+rVV10", "program": "dft", "energy_above_hull_meV_per_atom": 13, "magnetic_order": "none"}, "notes_on_the_results": {"notes": ["If it's really a metal, free electrons largely hide the infrared lines.", "The lowest frequency is too near zero to tell whether the crystal would distort, since for such a vibration a real one under 20 cm⁻¹ can't be told from an imaginary one.", "A separate calculation of its harmonic spectrum, by frozen waves, found no imaginary mode at its own wavevectors."]}, "run_times": {"this_property": ["r²SCAN+rVV10 relaxation in a fixed cell, 6 runs (12 atoms, 240 k-points): from 12 s (3 steps) to 46 s (5 steps) on 16 vCPUs, summing to 2.9 min.", "r²SCAN+rVV10 finite-difference Γ-point phonons with their ground state, 3 runs (12 atoms, 240 k-points): 9.4 to 12 min each on 16 vCPUs (Intel Xeon), summing to 33 min.", "Together these used 9.6 vCPU-hours."]}}